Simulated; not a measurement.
{"formula": "Y2Co2Sn2C", "space_group": "C2/m", "property": "band gap", "method": {"name": "HSE06, without phonons or spin–orbit coupling", "program": "dft", "known_error": "In our tests HSE06 closed several narrow gaps, of up to 0.3 eV, and an optical one of 0.75 eV. A zero can also be false where the real crystal has a lower symmetry."}, "notes": ["The remaining notes are on the crystal's structure and ground state.", "r²SCAN puts the magnetic metals Cr, Fe and Co too low in energy beside many of their compounds, so one that has been made can seem unstable, most of all where that element is among its competing phases."], "structure": {"cell": {"a": 11.761, "b": 4.195, "c": 7.071, "beta": 131.7}, "sites": [["Y", "4i", 0.4414, 0, 0.7121], ["Co", "4i", 0.1834, 0, 0.1261], ["Sn", "4i", 0.1681, 0, 0.7405], ["C", "2a", 0, 0, 0]], "relaxed_in": "r²SCAN", "starting_structure": "a calculated one from the Open Quantum Materials Database"}, "values": {"band_gap_eV": 0.0, "band_gap_with_spin_orbit_eV": null}, "ground_state": {"method": "r²SCAN", "program": "dft", "energy_above_hull_meV_per_atom": 40, "band_gap_eV": 0.0, "band_gap_with_spin_orbit_eV": 0.0, "magnetic_order": "none"}, "notes_on_the_results": {"notes": ["HSE06 with spin–orbit coupling wasn't run, since so plain a metal would have no gap with it either."]}, "run_times": {"this_property": ["HSE06 single point with band energies (7 atoms, 135 k-points, bands at 12 k-points): 28 s on 16 vCPUs (AMD EPYC)."]}}